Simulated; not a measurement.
{"material": "amorphous Al₂Hf₂O₇ on 4H-SiC", "family": "amorphous insulators on GaN and silicon carbide", "design": {"channel": "4H-SiC", "host": "Hf", "guest": "Al", "share": 0.5, "nitrogen": 0}, "what": "one periodic stack of amorphous Al₂Hf₂O₇ and 4H-SiC(0001), with two interfaces", "formula": "Al18Hf18C120H24O75Si120", "method": "Quenched from the melt with the learned potential PET-MAD, and partly relaxed in r²SCAN with the channel's inner planes held. The barriers use this stack's line-up, HSE06 edges for the channel, and dielectric-dependent PBE0 edges for the vibrating glass. The channel is two mirrored halves, whose backs are capped with hydrogen and face each other across a gap.", "check_against_measurements": {"summary": "Barriers for holes were compared with 18 photoemission values from three groups, mostly of simple oxides on GaN. A change of insulator within one group's values was 0.63 eV off, against 1.03 eV for predicting no change, but among the metal oxides alone it was hardly better than predicting no change. Barriers for electrons failed the same check (1.6 eV off, no better than no change), and oxynitrides, the interface's own dipole and the other properties are unchecked.", "properties": {"barrier for holes": {"bar": "missed, with an error in a change of 0.63 eV, where 0.5 was allowed and predicting no change gives 1.03", "least_change_taken_as_resolved": "0.65 eV"}}, "failed": {"barrier for electrons": "an error in a change of 1.63 eV, against a bar of 0.50 and 1.60 for predicting no change"}}, "known_limit": "Against 12 measured cases on GaN and SiC, ten of this method's conduction edges were within about 0.8 eV, as often high as low. MgO's was about 3 eV too low, and that of an oxide of Al and Ti 1.5 eV too high. So a change in the barrier for electrons between insulators was no better than predicting none.", "caveats": ["By our own rule, a cell is partly crystallised if its cations' strongest Bragg peak is over half a perfect crystal's. Glassy ones have 0.15 to 0.4 of it, and some lie between.", "The hybrid's gaps of these glasses can miss those of real films by about 2 eV either way. Silica's is 9.9 eV against a measured 8.9 (Afanas'ev and Stesmans, 2000), and MgO's barriers on GaN are 2.3 eV for holes and 0.1 for electrons, against a measured 1.2 and 2.8 (Supardan and colleagues, 2019)."], "against_photoemission": "In this design's mean, the insulator's conduction edge over the channel's valence edge is within 0.1 eV of one group's measured value, and the barrier for holes is 0.73 eV above one group's measured value.", "quench_ps": 13.8, "partly_crystallised": false, "strongest_bragg_peak_of_the_cations": 0.478, "barriers_ev": {"electrons": 1.646, "holes": 1.859}, "r2scan_gap_at_one_k_point_ev": 3.144, "largest_force_left_ev_angstrom": 0.055, "structure_from_learned_potential": {"lattice_angstrom": [[9.228, 5.328, 0.0], [-9.228, 5.328, 0.0], [0.0, 0.0, 43.166]], "sites_fractional": [["Si", 0.996, 0.4973, 0.635], ["Si", 0.1651, 0.8359, 0.6348], ["Si", 0.0005, 0.0016, 0.6338], ["Si", 0.1698, 0.3378, 0.6363], ["Si", 0.3274, 0.665, 0.6354], ["Si", 0.3321, 0.1665, 0.6344], ["Si", 0.5024, 0.5016, 0.6384], ["Si", 0.6749, 0.8405, 0.634], ["Si", 0.4952, 0.0016, 0.6329], ["Si", 0.6638, 0.3303, 0.6353], ["Si", 0.8298, 0.6665, 0.6365], ["Si", 0.8318, 0.1691, 0.6334], ["C", 0.1628, 0.6669, 0.6205], ["C", 0.33, 0.0008, 0.6188], ["C", 0.1677, 0.17, 0.6209], ["C", 0.3369, 0.5028, 0.6217], ["C", 0.4993, 0.8335, 0.6219], ["C", 0.4994, 0.3351, 0.6216], ["C", 0.6649, 0.6672, 0.6214], ["C", 0.8371, 0.0056, 0.6187], ["C", 0.6638, 0.1669, 0.6191], ["C", 0.8299, 0.499, 0.6215], ["C", 0.9969, 0.8318, 0.6205], ["C", 0.0017, 0.3345, 0.6204], ["Si", 0.1657, 0.6666, 0.5767], ["Si", 0.3325, 0.0002, 0.5759], ["Si", 0.1668, 0.1676, 0.5767], ["Si", 0.3346, 0.5006, 0.5773], ["Si", 0.4997, 0.8329, 0.577], ["Si", 0.5, 0.334, 0.5771], ["Si", 0.6658, 0.6661, 0.5771], ["Si", 0.8343, 0.0011, 0.5758], ["Si", 0.6661, 0.167, 0.576], ["Si", 0.8327, 0.4999, 0.577], ["Si", 0.9991, 0.8325, 0.5767], ["Si", 0.0008, 0.3335, 0.5766], ["C", 0.1667, 0.5, 0.5621], ["C", 0.3333, 0.8333, 0.5621], ["C", 0.1667, 1.0, 0.5621], ["C", 0.3333, 0.3333, 0.5621], ["C", 0.5, 0.6667, 0.5621], ["C", 0.5, 0.1667, 0.5621], ["C", 0.6667, 0.5, 0.5621], ["C", 0.8333, 0.8333, 0.5621], ["C", 0.6667, 1.0, 0.5621], ["C", 0.8333, 0.3333, 0.5621], ["C", 0.0, 0.6667, 0.5621], ["C", 0.0, 0.1667, 0.5621], ["Si", 0.1667, 0.5, 0.5182], ["Si", 0.3333, 0.8333, 0.5182], ["Si", 0.1667, 1.0, 0.5182], ["Si", 0.3333, 0.3333, 0.5182], ["Si", 0.5, 0.6667, 0.5182], ["Si", 0.5, 0.1667, 0.5182], ["Si", 0.6667, 0.5, 0.5182], ["Si", 0.8333, 0.8333, 0.5182], ["Si", 0.6667, 1.0, 0.5182], ["Si", 0.8333, 0.3333, 0.5182], ["Si", 0.0, 0.6667, 0.5182], ["Si", 0.0, 0.1667, 0.5182], ["C", 0.1667, 0.6667, 0.5036], ["C", 0.3333, 0.0, 0.5036], ["C", 0.1667, 0.1667, 0.5036], ["C", 0.3333, 0.5, 0.5036], ["C", 0.5, 0.8333, 0.5036], ["C", 0.5, 0.3333, 0.5036], ["C", 0.6667, 0.6667, 0.5036], ["C", 0.8333, 0.0, 0.5036], ["C", 0.6667, 0.1667, 0.5036], ["C", 0.8333, 0.5, 0.5036], ["C", 0.0, 0.8333, 0.5036], ["C", 0.0, 0.3333, 0.5036], ["Si", 0.1667, 0.6667, 0.4599], ["Si", 0.3333, 0.0, 0.4599], ["Si", 0.1667, 0.1667, 0.4599], ["Si", 0.3333, 0.5, 0.4599], ["Si", 0.5, 0.8333, 0.4599], ["Si", 0.5, 0.3333, 0.4599], ["Si", 0.6667, 0.6667, 0.4599], ["Si", 0.8333, 0.0, 0.4599], ["Si", 0.6667, 0.1667, 0.4599], ["Si", 0.8333, 0.5, 0.4599], ["Si", 0.0, 0.8333, 0.4599], ["Si", 0.0, 0.3333, 0.4599], ["C", 1.0, 0.5, 0.4454], ["C", 0.1667, 0.8333, 0.4454], ["C", 0.0, 0.0, 0.4454], ["C", 0.1667, 0.3333, 0.4454], ["C", 0.3333, 0.6667, 0.4454], ["C", 0.3333, 0.1667, 0.4454], ["C", 0.5, 0.5, 0.4454], ["C", 0.6667, 0.8333, 0.4454], ["C", 0.5, 1.0, 0.4454], ["C", 0.6667, 0.3333, 0.4454], ["C", 0.8333, 0.6667, 0.4454], ["C", 0.8333, 0.1667, 0.4454], ["Si", 1.0, 0.5, 0.4015], ["Si", 0.1667, 0.8333, 0.4015], ["Si", 0.0, 0.0, 0.4015], ["Si", 0.1667, 0.3333, 0.4015], ["Si", 0.3333, 0.6667, 0.4015], ["Si", 0.3333, 0.1667, 0.4015], ["Si", 0.5, 0.5, 0.4015], ["Si", 0.6667, 0.8333, 0.4015], ["Si", 0.5, 1.0, 0.4015], ["Si", 0.6667, 0.3333, 0.4015], ["Si", 0.8333, 0.6667, 0.4015], ["Si", 0.8333, 0.1667, 0.4015], ["C", 0.1667, 0.6667, 0.3869], ["C", 0.3333, 0.0, 0.3869], ["C", 0.1667, 0.1667, 0.3869], ["C", 0.3333, 0.5, 0.3869], ["C", 0.5, 0.8333, 0.3869], ["C", 0.5, 0.3333, 0.3869], ["C", 0.6667, 0.6667, 0.3869], ["C", 0.8333, 0.0, 0.3869], ["C", 0.6667, 0.1667, 0.3869], ["C", 0.8333, 0.5, 0.3869], ["C", 0.0, 0.8333, 0.3869], ["C", 0.0, 0.3333, 0.3869], ["H", 0.1667, 0.6667, 0.3621], ["H", 0.3333, 0.0, 0.3621], ["H", 0.1667, 0.1667, 0.3621], ["H", 0.3333, 0.5, 0.3621], ["H", 0.5, 0.8333, 0.3621], ["H", 0.5, 0.3333, 0.3621], ["H", 0.6667, 0.6667, 0.3621], ["H", 0.8333, 0.0, 0.3621], ["H", 0.6667, 0.1667, 0.3621], ["H", 0.8333, 0.5, 0.3621], ["H", 0.0, 0.8333, 0.3621], ["H", 0.0, 0.3333, 0.3621], ["Si", 0.9942, 0.5005, 0.9988], ["Si", 0.1664, 0.8402, 0.9999], ["Si", 0.0009, 0.0017, 0.9989], ["Si", 0.1648, 0.3423, 0.9997], ["Si", 0.3273, 0.6697, 0.9996], ["Si", 0.3342, 0.1722, 0.9993], ["Si", 0.4977, 0.5035, 0.0008], ["Si", 0.667, 0.8366, 0.9993], ["Si", 0.5002, 0.0017, 0.0009], ["Si", 0.6638, 0.3308, 0.9996], ["Si", 0.8306, 0.6705, 0.9996], ["Si", 0.8318, 0.1686, 1.0], ["C", 0.161, 0.669, 0.0138], ["C", 0.3341, 0.0053, 0.0144], ["C", 0.1666, 0.172, 0.0129], ["C", 0.3311, 0.5051, 0.0148], ["C", 0.4982, 0.8334, 0.014], ["C", 0.4995, 0.3353, 0.014], ["C", 0.6649, 0.6699, 0.0144], ["C", 0.8346, 0.0025, 0.0138], ["C", 0.6656, 0.167, 0.0152], ["C", 0.8294, 0.501, 0.0132], ["C", 0.9994, 0.836, 0.0145], ["C", 0.9971, 0.3361, 0.0143], ["Si", 0.1652, 0.6668, 0.058], ["Si", 0.3336, 0.0013, 0.0584], ["Si", 0.1667, 0.1676, 0.0578], ["Si", 0.3329, 0.5012, 0.0584], ["Si", 0.4998, 0.8329, 0.0582], ["Si", 0.4998, 0.3332, 0.0582], ["Si", 0.6664, 0.6675, 0.0582], ["Si", 0.8338, 0.0004, 0.058], ["Si", 0.6665, 0.1667, 0.0586], ["Si", 0.8328, 0.5001, 0.0578], ["Si", 0.9999, 0.8337, 0.0582], ["Si", 0.9995, 0.3338, 0.0582], ["C", 0.1667, 0.5, 0.0728], ["C", 0.3333, 0.8333, 0.0728], ["C", 0.1667, 1.0, 0.0728], ["C", 0.3333, 0.3333, 0.0728], ["C", 0.5, 0.6667, 0.0728], ["C", 0.5, 0.1667, 0.0728], ["C", 0.6667, 0.5, 0.0728], ["C", 0.8333, 0.8333, 0.0728], ["C", 0.6667, 1.0, 0.0728], ["C", 0.8333, 0.3333, 0.0728], ["C", 0.0, 0.6667, 0.0728], ["C", 0.0, 0.1667, 0.0728], ["Si", 0.1667, 0.5, 0.1167], ["Si", 0.3333, 0.8333, 0.1167], ["Si", 0.1667, 1.0, 0.1167], ["Si", 0.3333, 0.3333, 0.1167], ["Si", 0.5, 0.6667, 0.1167], ["Si", 0.5, 0.1667, 0.1167], ["Si", 0.6667, 0.5, 0.1167], ["Si", 0.8333, 0.8333, 0.1167], ["Si", 0.6667, 1.0, 0.1167], ["Si", 0.8333, 0.3333, 0.1167], ["Si", 0.0, 0.6667, 0.1167], ["Si", 0.0, 0.1667, 0.1167], ["C", 0.1667, 0.6667, 0.1313], ["C", 0.3333, 0.0, 0.1313], ["C", 0.1667, 0.1667, 0.1313], ["C", 0.3333, 0.5, 0.1313], ["C", 0.5, 0.8333, 0.1313], ["C", 0.5, 0.3333, 0.1313], ["C", 0.6667, 0.6667, 0.1313], ["C", 0.8333, 0.0, 0.1313], ["C", 0.6667, 0.1667, 0.1313], ["C", 0.8333, 0.5, 0.1313], ["C", 0.0, 0.8333, 0.1313], ["C", 0.0, 0.3333, 0.1313], ["Si", 0.1667, 0.6667, 0.175], ["Si", 0.3333, 0.0, 0.175], ["Si", 0.1667, 0.1667, 0.175], ["Si", 0.3333, 0.5, 0.175], ["Si", 0.5, 0.8333, 0.175], ["Si", 0.5, 0.3333, 0.175], ["Si", 0.6667, 0.6667, 0.175], ["Si", 0.8333, 0.0, 0.175], ["Si", 0.6667, 0.1667, 0.175], ["Si", 0.8333, 0.5, 0.175], ["Si", 0.0, 0.8333, 0.175], ["Si", 0.0, 0.3333, 0.175], ["C", 1.0, 0.5, 0.1894], ["C", 0.1667, 0.8333, 0.1894], ["C", 0.0, 0.0, 0.1894], ["C", 0.1667, 0.3333, 0.1894], ["C", 0.3333, 0.6667, 0.1894], ["C", 0.3333, 0.1667, 0.1894], ["C", 0.5, 0.5, 0.1894], ["C", 0.6667, 0.8333, 0.1894], ["C", 0.5, 1.0, 0.1894], ["C", 0.6667, 0.3333, 0.1894], ["C", 0.8333, 0.6667, 0.1894], ["C", 0.8333, 0.1667, 0.1894], ["Si", 1.0, 0.5, 0.2333], ["Si", 0.1667, 0.8333, 0.2333], ["Si", 0.0, 0.0, 0.2333], ["Si", 0.1667, 0.3333, 0.2333], ["Si", 0.3333, 0.6667, 0.2333], ["Si", 0.3333, 0.1667, 0.2333], ["Si", 0.5, 0.5, 0.2333], ["Si", 0.6667, 0.8333, 0.2333], ["Si", 0.5, 1.0, 0.2333], ["Si", 0.6667, 0.3333, 0.2333], ["Si", 0.8333, 0.6667, 0.2333], ["Si", 0.8333, 0.1667, 0.2333], ["C", 0.1667, 0.6667, 0.2479], ["C", 0.3333, 0.0, 0.2479], ["C", 0.1667, 0.1667, 0.2479], ["C", 0.3333, 0.5, 0.2479], ["C", 0.5, 0.8333, 0.2479], ["C", 0.5, 0.3333, 0.2479], ["C", 0.6667, 0.6667, 0.2479], ["C", 0.8333, 0.0, 0.2479], ["C", 0.6667, 0.1667, 0.2479], ["C", 0.8333, 0.5, 0.2479], ["C", 0.0, 0.8333, 0.2479], ["C", 0.0, 0.3333, 0.2479], ["H", 0.1667, 0.6667, 0.2727], ["H", 0.3333, 0.0, 0.2727], ["H", 0.1667, 0.1667, 0.2727], ["H", 0.3333, 0.5, 0.2727], ["H", 0.5, 0.8333, 0.2727], ["H", 0.5, 0.3333, 0.2727], ["H", 0.6667, 0.6667, 0.2727], ["H", 0.8333, 0.0, 0.2727], ["H", 0.6667, 0.1667, 0.2727], ["H", 0.8333, 0.5, 0.2727], ["H", 0.0, 0.8333, 0.2727], ["H", 0.0, 0.3333, 0.2727], ["O", 0.6543, 0.3132, 0.6738], ["O", 0.4995, 0.9898, 0.9626], ["Al", 0.2253, 0.596, 0.7643], ["Hf", 0.1436, 0.8084, 0.8094], ["Al", 0.6952, 0.0083, 0.694], ["O", 0.7208, 0.5604, 0.7968], ["Hf", 0.8555, 0.4828, 0.7797], ["O", 0.6793, 0.1438, 0.9158], ["Hf", 0.9808, 0.288, 0.8087], ["Al", 0.3285, 0.8432, 0.94], ["Al", 0.7781, 0.6708, 0.8324], ["Hf", 0.3477, 0.3577, 0.7157], ["O", 0.0523, 0.9128, 0.9084], ["O", 0.1605, 0.1588, 0.7187], ["O", 0.1695, 0.6905, 0.9134], ["O", 0.8461, 0.031, 0.7198], ["O", 0.3509, 0.7641, 0.7473], ["Al", 0.7649, 0.9857, 0.8358], ["O", 0.536, 0.5217, 0.7391], ["O", 0.0057, 0.6964, 0.7715], ["O", 0.1677, 0.1876, 0.9127], ["O", 0.4847, 0.4936, 0.9636], ["O", 0.7366, 0.3942, 0.908], ["O", 0.625, 0.6687, 0.9069], ["Hf", 0.6283, 0.3156, 0.8395], ["O", 0.1888, 0.3614, 0.674], ["O", 0.1196, 0.6415, 0.719], ["O", 0.3445, 0.9972, 0.915], ["O", 0.0095, 0.9954, 0.6716], ["O", 0.2037, 0.9891, 0.7884], ["O", 0.617, 0.9855, 0.8528], ["O", 0.6628, 0.3118, 0.9617], ["O", 0.9981, 0.3294, 0.7177], ["O", 0.009, 0.8614, 0.718], ["Al", 0.6753, 0.5211, 0.8981], ["O", 0.4899, 0.8537, 0.9156], ["O", 0.7158, 0.745, 0.7203], ["Al", 0.4694, 0.6858, 0.9005], ["O", 0.6356, 0.8666, 0.7705], ["O", 0.6453, 0.127, 0.7159], ["O", 0.8271, 0.6854, 0.9623], ["O", 0.248, 0.7012, 0.8034], ["O", 0.9335, 0.1379, 0.8517], ["O", 0.5124, 0.4943, 0.6778], ["Al", 0.4907, 0.1531, 0.6957], ["O", 0.4827, 0.006, 0.6708], ["Hf", 0.3335, 0.3721, 0.9329], ["Hf", 0.491, 0.4605, 0.7878], ["O", 0.1885, 0.8687, 0.9618], ["O", 0.9852, 0.4847, 0.96], ["Hf", 0.3275, 0.5873, 0.8288], ["O", 0.8568, 0.6722, 0.8998], ["O", 0.3315, 0.1757, 0.9592], ["O", 0.4538, 0.5019, 0.83], ["O", 0.045, 0.4697, 0.7794], ["O", 0.5325, 0.8529, 0.7077], ["O", 0.9667, 0.7175, 0.8391], ["Al", 0.8617, 0.8808, 0.6997], ["O", 0.2407, 0.8649, 0.8542], ["O", 0.8115, 0.1678, 0.6709], ["Hf", 0.5237, 0.7174, 0.7416], ["O", 0.1786, 0.8566, 0.6725], ["Hf", 0.3254, 0.8205, 0.7048], ["Al", 0.0136, 0.18, 0.7337], ["O", 0.78, 0.3014, 0.7558], ["Hf", 0.5328, 0.2093, 0.9211], ["Al", 0.6787, 0.5751, 0.7062], ["Hf", 0.8188, 0.3362, 0.7079], ["Al", 0.8275, 0.3277, 0.935], ["Hf", 0.064, 0.7598, 0.8853], ["O", 0.9869, 0.4762, 0.6728], ["O", 0.3321, 0.1583, 0.673], ["Al", 0.9945, 0.6988, 0.7299], ["O", 0.9929, 0.3569, 0.9127], ["O", 0.8208, 0.3674, 0.8199], ["Al", 0.1441, 0.4873, 0.6967], ["O", 0.8191, 0.1673, 0.9619], ["O", 0.3273, 0.2997, 0.7646], ["O", 0.2762, 0.5045, 0.7267], ["O", 0.4954, 0.052, 0.7773], ["O", 0.1717, 0.3695, 0.9619], ["O", 0.3068, 0.5259, 0.9128], ["O", 0.318, 0.0025, 0.7202], ["Hf", 0.9854, 0.177, 0.8962], ["O", 0.6807, 0.8545, 0.961], ["O", 0.5043, 0.2799, 0.8027], ["Hf", 0.3707, 0.1308, 0.7645], ["Hf", 0.671, 0.0654, 0.7647], ["O", 0.8172, 0.5314, 0.7257], ["Al", 0.1768, 0.0218, 0.9377], ["Hf", 0.445, 0.9403, 0.874], ["O", 0.8213, 0.9967, 0.9132], ["Hf", 0.8326, 0.8144, 0.9286], ["O", 0.3018, 0.6767, 0.9615], ["O", 0.4052, 0.7191, 0.8651], ["O", 0.1449, 0.4145, 0.8369], ["O", 0.779, 0.103, 0.8043], ["O", 0.4841, 0.2691, 0.7241], ["O", 0.7631, 0.8226, 0.8347], ["Al", 0.147, 0.5224, 0.9344], ["O", 0.6795, 0.5087, 0.8565], ["O", 0.0129, 0.992, 0.9608], ["O", 0.5119, 0.1643, 0.8703], ["O", 0.4903, 0.3695, 0.9073], ["Al", 0.6705, 0.9991, 0.9385], ["O", 0.2947, 0.6548, 0.6731], ["O", 0.7193, 0.8775, 0.6704], ["Al", 0.1635, 0.006, 0.697], ["O", 0.3807, 0.5801, 0.781], ["O", 0.8147, 0.6658, 0.6741], ["O", 0.0248, 0.2051, 0.7735]]}, "structure_after_r2scan": {"lattice_angstrom": [[9.228, 5.328, 0.0], [-9.228, 5.328, 0.0], [0.0, 0.0, 43.166]], "sites_fractional": [["Si", 0.9976, 0.4954, 0.6351], ["Si", 0.1668, 0.8343, 0.635], ["Si", 0.0011, 0.9992, 0.6341], ["Si", 0.1711, 0.3359, 0.6363], ["Si", 0.3299, 0.6636, 0.6356], ["Si", 0.3335, 0.1645, 0.6346], ["Si", 0.5033, 0.4991, 0.6382], ["Si", 0.6743, 0.838, 0.6341], ["Si", 0.4971, 0.9988, 0.6329], ["Si", 0.6651, 0.3288, 0.6351], ["Si", 0.8313, 0.6659, 0.6364], ["Si", 0.8334, 0.1674, 0.6333], ["C", 0.1646, 0.6653, 0.621], ["C", 0.332, 0.9993, 0.6192], ["C", 0.1684, 0.1677, 0.6212], ["C", 0.3379, 0.5011, 0.6217], ["C", 0.5002, 0.8314, 0.6215], ["C", 0.5002, 0.333, 0.6215], ["C", 0.6657, 0.6658, 0.6214], ["C", 0.8376, 0.003, 0.619], ["C", 0.6651, 0.1651, 0.6192], ["C", 0.8316, 0.4983, 0.6217], ["C", 0.9987, 0.8307, 0.6206], ["C", 0.0028, 0.3328, 0.6202], ["Si", 0.1659, 0.6663, 0.5769], ["Si", 0.3328, 0.0, 0.5761], ["Si", 0.1669, 0.1671, 0.5769], ["Si", 0.3348, 0.5004, 0.5773], ["Si", 0.4998, 0.8324, 0.5769], ["Si", 0.4999, 0.3335, 0.5771], ["Si", 0.6658, 0.6659, 0.5772], ["Si", 0.8345, 0.0008, 0.576], ["Si", 0.6662, 0.1666, 0.5761], ["Si", 0.833, 0.4998, 0.5772], ["Si", 0.9994, 0.8322, 0.5768], ["Si", 0.0009, 0.3331, 0.5766], ["C", 0.1667, 0.5, 0.5621], ["C", 0.3333, 0.8333, 0.5621], ["C", 0.1667, 1.0, 0.5621], ["C", 0.3333, 0.3333, 0.5621], ["C", 0.5, 0.6667, 0.5621], ["C", 0.5, 0.1667, 0.5621], ["C", 0.6667, 0.5, 0.5621], ["C", 0.8333, 0.8333, 0.5621], ["C", 0.6667, 1.0, 0.5621], ["C", 0.8333, 0.3333, 0.5621], ["C", 0.0, 0.6667, 0.5621], ["C", 0.0, 0.1667, 0.5621], ["Si", 0.1667, 0.5, 0.5182], ["Si", 0.3333, 0.8333, 0.5182], ["Si", 0.1667, 1.0, 0.5182], ["Si", 0.3333, 0.3333, 0.5182], ["Si", 0.5, 0.6667, 0.5182], ["Si", 0.5, 0.1667, 0.5182], ["Si", 0.6667, 0.5, 0.5182], ["Si", 0.8333, 0.8333, 0.5182], ["Si", 0.6667, 1.0, 0.5182], ["Si", 0.8333, 0.3333, 0.5182], ["Si", 0.0, 0.6667, 0.5182], ["Si", 0.0, 0.1667, 0.5182], ["C", 0.1667, 0.6667, 0.5036], ["C", 0.3333, 0.0, 0.5036], ["C", 0.1667, 0.1667, 0.5036], ["C", 0.3333, 0.5, 0.5036], ["C", 0.5, 0.8333, 0.5036], ["C", 0.5, 0.3333, 0.5036], ["C", 0.6667, 0.6667, 0.5036], ["C", 0.8333, 0.0, 0.5036], ["C", 0.6667, 0.1667, 0.5036], ["C", 0.8333, 0.5, 0.5036], ["C", 0.0, 0.8333, 0.5036], ["C", 0.0, 0.3333, 0.5036], ["Si", 0.1667, 0.6667, 0.4599], ["Si", 0.3333, 0.0, 0.4599], ["Si", 0.1667, 0.1667, 0.4599], ["Si", 0.3333, 0.5, 0.4599], ["Si", 0.5, 0.8333, 0.4599], ["Si", 0.5, 0.3333, 0.4599], ["Si", 0.6667, 0.6667, 0.4599], ["Si", 0.8333, 0.0, 0.4599], ["Si", 0.6667, 0.1667, 0.4599], ["Si", 0.8333, 0.5, 0.4599], ["Si", 0.0, 0.8333, 0.4599], ["Si", 0.0, 0.3333, 0.4599], ["C", 1.0, 0.5, 0.4454], ["C", 0.1667, 0.8333, 0.4454], ["C", 0.0, 0.0, 0.4454], ["C", 0.1667, 0.3333, 0.4454], ["C", 0.3333, 0.6667, 0.4454], ["C", 0.3333, 0.1667, 0.4454], ["C", 0.5, 0.5, 0.4454], ["C", 0.6667, 0.8333, 0.4454], ["C", 0.5, 1.0, 0.4454], ["C", 0.6667, 0.3333, 0.4454], ["C", 0.8333, 0.6667, 0.4454], ["C", 0.8333, 0.1667, 0.4454], ["Si", 1.0, 0.5, 0.4015], ["Si", 0.1667, 0.8333, 0.4015], ["Si", 0.0, 0.0, 0.4015], ["Si", 0.1667, 0.3333, 0.4015], ["Si", 0.3333, 0.6667, 0.4015], ["Si", 0.3333, 0.1667, 0.4015], ["Si", 0.5, 0.5, 0.4015], ["Si", 0.6667, 0.8333, 0.4015], ["Si", 0.5, 1.0, 0.4015], ["Si", 0.6667, 0.3333, 0.4015], ["Si", 0.8333, 0.6667, 0.4015], ["Si", 0.8333, 0.1667, 0.4015], ["C", 0.1667, 0.6667, 0.3869], ["C", 0.3333, 0.0, 0.3869], ["C", 0.1667, 0.1667, 0.3869], ["C", 0.3333, 0.5, 0.3869], ["C", 0.5, 0.8333, 0.3869], ["C", 0.5, 0.3333, 0.3869], ["C", 0.6667, 0.6667, 0.3869], ["C", 0.8333, 0.0, 0.3869], ["C", 0.6667, 0.1667, 0.3869], ["C", 0.8333, 0.5, 0.3869], ["C", 0.0, 0.8333, 0.3869], ["C", 0.0, 0.3333, 0.3869], ["H", 0.1667, 0.6667, 0.3621], ["H", 0.3333, 0.0, 0.3621], ["H", 0.1667, 0.1667, 0.3621], ["H", 0.3333, 0.5, 0.3621], ["H", 0.5, 0.8333, 0.3621], ["H", 0.5, 0.3333, 0.3621], ["H", 0.6667, 0.6667, 0.3621], ["H", 0.8333, 0.0, 0.3621], ["H", 0.6667, 0.1667, 0.3621], ["H", 0.8333, 0.5, 0.3621], ["H", 0.0, 0.8333, 0.3621], ["H", 0.0, 0.3333, 0.3621], ["Si", 0.9954, 0.4973, 0.9988], ["Si", 0.1674, 0.8374, 0.9999], ["Si", 0.001, 0.9984, 0.9992], ["Si", 0.1659, 0.3392, 0.9998], ["Si", 0.3285, 0.6669, 0.9999], ["Si", 0.3347, 0.1688, 0.9996], ["Si", 0.4986, 0.5005, 0.0009], ["Si", 0.6678, 0.8335, 0.9996], ["Si", 0.5011, 0.999, 0.0009], ["Si", 0.6645, 0.328, 0.9995], ["Si", 0.8315, 0.6673, 0.9999], ["Si", 0.8325, 0.1657, 0.0003], ["C", 0.1619, 0.6666, 0.0138], ["C", 0.3349, 0.0027, 0.0144], ["C", 0.167, 0.1692, 0.013], ["C", 0.3323, 0.5027, 0.0149], ["C", 0.499, 0.8312, 0.0142], ["C", 0.5002, 0.3327, 0.0141], ["C", 0.6656, 0.6671, 0.0145], ["C", 0.8351, 1.0, 0.014], ["C", 0.6663, 0.1647, 0.0153], ["C", 0.8304, 0.4984, 0.0132], ["C", 0.0002, 0.8332, 0.0146], ["C", 0.9982, 0.3335, 0.0144], ["Si", 0.1651, 0.6663, 0.0579], ["Si", 0.3338, 0.0009, 0.0583], ["Si", 0.1666, 0.1671, 0.0577], ["Si", 0.3331, 0.5009, 0.0583], ["Si", 0.4999, 0.8324, 0.0581], ["Si", 0.5, 0.3326, 0.0581], ["Si", 0.6663, 0.667, 0.0582], ["Si", 0.8339, 0.9999, 0.058], ["Si", 0.6665, 0.1662, 0.0585], ["Si", 0.8329, 0.4996, 0.0577], ["Si", 0.0001, 0.8331, 0.0582], ["Si", 0.9996, 0.3333, 0.0581], ["C", 0.1667, 0.5, 0.0728], ["C", 0.3333, 0.8333, 0.0728], ["C", 0.1667, 1.0, 0.0728], ["C", 0.3333, 0.3333, 0.0728], ["C", 0.5, 0.6667, 0.0728], ["C", 0.5, 0.1667, 0.0728], ["C", 0.6667, 0.5, 0.0728], ["C", 0.8333, 0.8333, 0.0728], ["C", 0.6667, 1.0, 0.0728], ["C", 0.8333, 0.3333, 0.0728], ["C", 0.0, 0.6667, 0.0728], ["C", 0.0, 0.1667, 0.0728], ["Si", 0.1667, 0.5, 0.1167], ["Si", 0.3333, 0.8333, 0.1167], ["Si", 0.1667, 1.0, 0.1167], ["Si", 0.3333, 0.3333, 0.1167], ["Si", 0.5, 0.6667, 0.1167], ["Si", 0.5, 0.1667, 0.1167], ["Si", 0.6667, 0.5, 0.1167], ["Si", 0.8333, 0.8333, 0.1167], ["Si", 0.6667, 1.0, 0.1167], ["Si", 0.8333, 0.3333, 0.1167], ["Si", 0.0, 0.6667, 0.1167], ["Si", 0.0, 0.1667, 0.1167], ["C", 0.1667, 0.6667, 0.1313], ["C", 0.3333, 0.0, 0.1313], ["C", 0.1667, 0.1667, 0.1313], ["C", 0.3333, 0.5, 0.1313], ["C", 0.5, 0.8333, 0.1313], ["C", 0.5, 0.3333, 0.1313], ["C", 0.6667, 0.6667, 0.1313], ["C", 0.8333, 0.0, 0.1313], ["C", 0.6667, 0.1667, 0.1313], ["C", 0.8333, 0.5, 0.1313], ["C", 0.0, 0.8333, 0.1313], ["C", 0.0, 0.3333, 0.1313], ["Si", 0.1667, 0.6667, 0.175], ["Si", 0.3333, 0.0, 0.175], ["Si", 0.1667, 0.1667, 0.175], ["Si", 0.3333, 0.5, 0.175], ["Si", 0.5, 0.8333, 0.175], ["Si", 0.5, 0.3333, 0.175], ["Si", 0.6667, 0.6667, 0.175], ["Si", 0.8333, 0.0, 0.175], ["Si", 0.6667, 0.1667, 0.175], ["Si", 0.8333, 0.5, 0.175], ["Si", 0.0, 0.8333, 0.175], ["Si", 0.0, 0.3333, 0.175], ["C", 1.0, 0.5, 0.1894], ["C", 0.1667, 0.8333, 0.1894], ["C", 0.0, 0.0, 0.1894], ["C", 0.1667, 0.3333, 0.1894], ["C", 0.3333, 0.6667, 0.1894], ["C", 0.3333, 0.1667, 0.1894], ["C", 0.5, 0.5, 0.1894], ["C", 0.6667, 0.8333, 0.1894], ["C", 0.5, 1.0, 0.1894], ["C", 0.6667, 0.3333, 0.1894], ["C", 0.8333, 0.6667, 0.1894], ["C", 0.8333, 0.1667, 0.1894], ["Si", 1.0, 0.5, 0.2333], ["Si", 0.1667, 0.8333, 0.2333], ["Si", 0.0, 0.0, 0.2333], ["Si", 0.1667, 0.3333, 0.2333], ["Si", 0.3333, 0.6667, 0.2333], ["Si", 0.3333, 0.1667, 0.2333], ["Si", 0.5, 0.5, 0.2333], ["Si", 0.6667, 0.8333, 0.2333], ["Si", 0.5, 1.0, 0.2333], ["Si", 0.6667, 0.3333, 0.2333], ["Si", 0.8333, 0.6667, 0.2333], ["Si", 0.8333, 0.1667, 0.2333], ["C", 0.1667, 0.6667, 0.2479], ["C", 0.3333, 0.0, 0.2479], ["C", 0.1667, 0.1667, 0.2479], ["C", 0.3333, 0.5, 0.2479], ["C", 0.5, 0.8333, 0.2479], ["C", 0.5, 0.3333, 0.2479], ["C", 0.6667, 0.6667, 0.2479], ["C", 0.8333, 0.0, 0.2479], ["C", 0.6667, 0.1667, 0.2479], ["C", 0.8333, 0.5, 0.2479], ["C", 0.0, 0.8333, 0.2479], ["C", 0.0, 0.3333, 0.2479], ["H", 0.1667, 0.6667, 0.2727], ["H", 0.3333, 0.0, 0.2727], ["H", 0.1667, 0.1667, 0.2727], ["H", 0.3333, 0.5, 0.2727], ["H", 0.5, 0.8333, 0.2727], ["H", 0.5, 0.3333, 0.2727], ["H", 0.6667, 0.6667, 0.2727], ["H", 0.8333, 0.0, 0.2727], ["H", 0.6667, 0.1667, 0.2727], ["H", 0.8333, 0.5, 0.2727], ["H", 0.0, 0.8333, 0.2727], ["H", 0.0, 0.3333, 0.2727], ["O", 0.656, 0.311, 0.6736], ["O", 0.5012, 0.9853, 0.9626], ["Al", 0.2315, 0.5781, 0.766], ["Hf", 0.1513, 0.7945, 0.8098], ["Al", 0.6933, 0.0069, 0.6934], ["O", 0.7278, 0.5474, 0.7973], ["Hf", 0.8639, 0.4706, 0.7802], ["O", 0.6833, 0.136, 0.916], ["Hf", 0.9855, 0.273, 0.8092], ["Al", 0.3306, 0.8374, 0.94], ["Al", 0.7854, 0.6592, 0.8324], ["Hf", 0.3515, 0.3484, 0.7155], ["O", 0.0556, 0.9049, 0.9086], ["O", 0.1618, 0.1524, 0.7185], ["O", 0.1726, 0.6828, 0.9137], ["O", 0.8429, 0.0262, 0.7207], ["O", 0.3469, 0.7451, 0.7481], ["Al", 0.7675, 0.9719, 0.8349], ["O", 0.5397, 0.5126, 0.7391], ["O", 0.0128, 0.6854, 0.7717], ["O", 0.1692, 0.178, 0.9134], ["O", 0.486, 0.4887, 0.9637], ["O", 0.7417, 0.3853, 0.9081], ["O", 0.6289, 0.6593, 0.9073], ["Hf", 0.6372, 0.3065, 0.8395], ["O", 0.191, 0.3586, 0.6739], ["O", 0.1216, 0.6383, 0.7177], ["O", 0.3506, 0.99, 0.9147], ["O", 0.0073, 0.9901, 0.6721], ["O", 0.2199, 0.9775, 0.7897], ["O", 0.622, 0.9735, 0.8525], ["O", 0.6636, 0.3055, 0.9618], ["O", 0.0014, 0.3243, 0.7176], ["O", 0.0092, 0.8556, 0.7187], ["Al", 0.6804, 0.5122, 0.8981], ["O", 0.4948, 0.8458, 0.916], ["O", 0.7157, 0.7387, 0.7205], ["Al", 0.4744, 0.678, 0.9011], ["O", 0.6384, 0.8494, 0.7732], ["O", 0.6496, 0.1298, 0.7151], ["O", 0.8292, 0.6797, 0.9626], ["O", 0.2533, 0.6845, 0.8051], ["O", 0.9353, 0.1232, 0.8516], ["O", 0.5146, 0.49, 0.6777], ["Al", 0.4963, 0.1493, 0.6953], ["O", 0.4894, 0.9993, 0.6712], ["Hf", 0.3377, 0.365, 0.9331], ["Hf", 0.4977, 0.4468, 0.7878], ["O", 0.1909, 0.8655, 0.9617], ["O", 0.988, 0.4784, 0.9602], ["Hf", 0.3336, 0.5699, 0.8299], ["O", 0.8619, 0.6633, 0.9002], ["O", 0.3308, 0.1702, 0.9596], ["O", 0.4566, 0.4805, 0.8303], ["O", 0.0519, 0.4569, 0.7804], ["O", 0.5416, 0.863, 0.7131], ["O", 0.9732, 0.7059, 0.8395], ["Al", 0.8603, 0.8735, 0.6996], ["O", 0.2466, 0.8551, 0.8546], ["O", 0.8154, 0.165, 0.6709], ["Hf", 0.5269, 0.7085, 0.743], ["O", 0.181, 0.8545, 0.6728], ["Hf", 0.3276, 0.8141, 0.7062], ["Al", 0.0164, 0.1749, 0.7332], ["O", 0.7894, 0.2938, 0.7556], ["Hf", 0.5366, 0.2004, 0.921], ["Al", 0.6814, 0.5701, 0.706], ["Hf", 0.8234, 0.3336, 0.7073], ["Al", 0.8317, 0.3195, 0.9352], ["Hf", 0.0689, 0.753, 0.8854], ["O", 0.9909, 0.4724, 0.6728], ["O", 0.335, 0.1544, 0.6734], ["Al", 0.9968, 0.6927, 0.7302], ["O", 0.9971, 0.3473, 0.913], ["O", 0.8302, 0.3565, 0.8206], ["Al", 0.148, 0.4825, 0.697], ["O", 0.8208, 0.1624, 0.9623], ["O", 0.3337, 0.2863, 0.7652], ["O", 0.2749, 0.4905, 0.7279], ["O", 0.5098, 0.0412, 0.7744], ["O", 0.1752, 0.3652, 0.962], ["O", 0.3112, 0.5192, 0.9134], ["O", 0.319, 0.9947, 0.7206], ["Hf", 0.9888, 0.1682, 0.8958], ["O", 0.6821, 0.8488, 0.9613], ["O", 0.5163, 0.2671, 0.8022], ["Hf", 0.3817, 0.1198, 0.7647], ["Hf", 0.6841, 0.0494, 0.7625], ["O", 0.82, 0.5266, 0.7251], ["Al", 0.1749, 0.0182, 0.9381], ["Hf", 0.4507, 0.9303, 0.8739], ["O", 0.8259, 0.9905, 0.9136], ["Hf", 0.8362, 0.8064, 0.9286], ["O", 0.3042, 0.6723, 0.9618], ["O", 0.4107, 0.7067, 0.8655], ["O", 0.1505, 0.3974, 0.838], ["O", 0.7835, 0.0907, 0.8036], ["O", 0.4876, 0.2617, 0.7241], ["O", 0.7694, 0.8104, 0.8353], ["Al", 0.1512, 0.5148, 0.9349], ["O", 0.6877, 0.4987, 0.8567], ["O", 0.0126, 0.9864, 0.9611], ["O", 0.5205, 0.1554, 0.8701], ["O", 0.4949, 0.3618, 0.9077], ["Al", 0.6741, 0.9919, 0.9387], ["O", 0.3053, 0.6547, 0.6739], ["O", 0.7111, 0.8711, 0.671], ["Al", 0.164, 0.9985, 0.6971], ["O", 0.3874, 0.5664, 0.7821], ["O", 0.8165, 0.6685, 0.6742], ["O", 0.0282, 0.1937, 0.7731]]}, "definitions": "The barrier for holes is the channel's valence edge less the insulator's, and that for electrons is the insulator's conduction edge less the channel's. By our own rule, the glass's valence edge passes over one filled level for every 20 anions, which in oxides usually puts it 0.2 to 0.7 eV under the highest, and with nitrogen can put it further. Its conduction edge passes over up to as many empty levels that are spread over fewer than ten atoms.", "run_times": ["r²SCAN and HSE06 on the channel's crystal (8 atoms): 8 s on 16 vCPUs (Intel Xeon).", "melt, quench and vibrations of the glass with PET-MAD, 6 runs (110 atoms): 1,183 to 3,055 s each on 4 vCPUs (AMD EPYC, Intel Xeon).", "r²SCAN relaxation of the glass in the DFT code, 6 runs (110 atoms): 103 to 421 s each on 16 vCPUs (AMD EPYC, Intel Xeon).", "levels of the glass in the DFT code, once with HSE06 and twice with dielectric-dependent PBE0, 6 runs (110 atoms): 289 to 497 s each on 16 vCPUs (AMD EPYC).", "melt and quench of the insulator on the channel with PET-MAD, 10 runs (279 atoms): 923 to 3,108 s each on 16 vCPUs (AMD EPYC, Intel Xeon).", "r²SCAN relaxation of the stack in the DFT code, 10 runs (375 atoms): 205 to 587 s each on 16 vCPUs (AMD EPYC, Intel Xeon)."]}